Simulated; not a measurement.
{"formula": "Na2Cu(C5O5)2·6H2O", "space_group": "P-1", "property": "Bader charges", "method": {"name": "r²SCAN+rVV10, with Bader's analysis of the density", "program": "our DFT code", "known_error": "In our tests on over 100 crystals, our DFT code's and VASP's mean charges of an element differed by 0.01 e in the median, and by about 0.3 e at most, in perchlorates, where our DFT code's match a calculation with all the electrons."}, "notes": ["Sites are numbered by element in the order of the structure's list, and are given only where an element's atoms differ by 0.05 e or more.", "A Bader charge is not an oxidation state: in a salt it's usually smaller, and in an alloy it also counts how the atoms share the space.", "Our own script averages the atoms' charges, and gives any maximum of the density on a bond between two like atoms of a non-metal or metalloid to those atoms.", "The remaining notes are on the crystal's structure and ground state.", "r²SCAN binds monovalent Cu in oxides too weakly against divalent Cu and the metal, by about 0.1 eV for each Cu atom in our test against measurement. So it makes Cu₂O unstable against CuO and Cu, though the real one is stable.", "Without a U, the gap in r²SCAN+rVV10 of a compound with moments on an open d shell can be several times too narrow.", "r²SCAN+rVV10 can choose the wrong magnetic order, or give one to a crystal that really has none."], "caution": "The crystal's structure or ground state is in some doubt; see the notes after the results.", "structure": {"cell": {"a": 6.142, "b": 7.966, "c": 8.753, "alpha": 84.11, "beta": 83.09, "gamma": 70.05}, "sites": [["Na", "2i", 0.2551, 0.0003, 0.422], ["Cu", "1a", 0, 0, 0], ["H", "2i", 0.1558, 0.7666, 0.7114], ["H", "2i", 0.1822, 0.6919, 0.5502], ["H", "2i", 0.3093, 0.1584, 0.9327], ["H", "2i", 0.2683, 0.1714, 0.6949], ["H", "2i", 0.3142, 0.2895, 0.5475], ["H", "2i", 0.4203, 0.9524, 0.8748], ["C", "2i", 0.1984, 0.6363, 0.047], ["C", "2i", 0.2049, 0.6797, 0.2036], ["C", "2i", 0.2611, 0.5111, 0.301], ["C", "2i", 0.2716, 0.4442, 0.0398], ["C", "2i", 0.3099, 0.3644, 0.1975], ["O", "2i", 0.1304, 0.8026, 0.604], ["O", "2i", 0.1389, 0.7522, 0.9361], ["O", "2i", 0.1653, 0.8333, 0.2426], ["O", "2i", 0.2673, 0.4965, 0.4427], ["O", "2i", 0.2782, 0.0475, 0.9119], ["O", "2i", 0.2964, 0.3616, 0.922], ["O", "2i", 0.3484, 0.1666, 0.5927], ["O", "2i", 0.3729, 0.2017, 0.2351]], "relaxed_in": "r²SCAN+rVV10", "starting_structure": "a measured one from the Crystallography Open Database"}, "values": {"mean_charges_e": {"Na": 0.9, "Cu": 1.28, "H": 0.63, "C": 0.9, "O": -1.23}, "charges_of_unlike_sites_e": {"H1": 0.61, "H2": 0.63, "H3": 0.66, "H4": 0.6, "H5": 0.64, "H6": 0.65, "C1": 0.79, "C2": 0.94, "C3": 0.93, "C4": 0.9, "C5": 0.92, "O1": -1.26, "O2": -1.19, "O3": -1.21, "O4": -1.19, "O5": -1.26, "O6": -1.21, "O7": -1.26, "O8": -1.22}, "mean_basin_volumes_Å3": {"Na": 8.2, "Cu": 10.1, "H": 1.8, "C": 7.1, "O": 17.2}}, "ground_state": {"method": "r²SCAN+rVV10", "program": "our DFT code", "energy_above_hull_meV_per_atom": 167, "magnetic_order": "ferromagnetic", "kind_of_order_is_decided_in_this_method": false}, "notes_on_the_results": {"notes": ["The remaining notes are on the crystal's structure and ground state.", "Its volume ends 5% smaller than in the measured structure from which it began.", "The magnetic order is undecided, since the lowest states are too close to rank with confidence."]}, "run_times": {"this_property": ["Our DFT code, r²SCAN+rVV10 single point with Bader charges (41 atoms, 120 k-points, spin-polarised): 1.7 min on 16 vCPUs (AMD EPYC)."]}}